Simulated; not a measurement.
{"formula": "Ba3SrBi2S", "space_group": "Immm", "property": "band gap", "method": {"name": "HSE06, without phonons or spin–orbit coupling, but for the values that name the coupling", "program": "dft", "known_error": "In our tests on 56 compounds of Tl, Pb or Bi, HSE06 without spin–orbit coupling missed the measured gap by 0.5 eV on average, and was usually too wide."}, "notes": ["HSE06's band edges were sought on its k-mesh, at points where the ground state's bands lie at or near their edges, and where its own levels pointed to a narrower gap. So a place that symmetry doesn't fix is usually taken from those bands, and is only rough.", "The change that spin–orbit coupling makes to the gap is from HSE06 made self-consistent with it.", "The gap with the coupling is the one to compare with measurement.", "In our tests on 16 gaps under 4 eV, HSE06 with the coupling was 0.2 eV narrower than measured on average, and it can be 1 eV narrower in an ionic crystal.", "Coordinates of k are in the reciprocal axes of the conventional cell.", "The remaining notes are on the crystal's structure and ground state.", "The ground state's two gaps alone don't show whether spin–orbit coupling has inverted the bands."], "caution": "Some of these results are doubtful; see the notes after them.", "structure": {"cell": {"a": 5.567, "b": 5.757, "c": 18.362}, "sites": [["Ba", "2a", 0, 0, 0], ["Ba", "4j", 0.5, 0, 0.324], ["Sr", "2c", 0.5, 0.5, 0], ["Bi", "4j", 0.5, 0, 0.1323], ["S", "2d", 0.5, 0, 0.5]], "relaxed_in": "r²SCAN+rVV10", "starting_structure": "a calculated one from the Alexandria database"}, "values": {"band_gap_eV": 1.04, "gap_type": "indirect, but nearly direct", "valence_top_at": "near k = (0.1, 0, 0)", "conduction_bottom_at": "Γ", "least_direct_gap_eV": 1.06, "least_direct_gap_at": "Γ", "band_gap_with_spin_orbit_eV": 0.54, "gap_type_with_spin_orbit": "direct, or nearly so", "least_direct_gap_with_spin_orbit_eV": 0.54}, "ground_state": {"method": "r²SCAN+rVV10", "program": "dft", "energy_above_hull_meV_per_atom": 79, "band_gap_eV": 0.84, "band_gap_with_spin_orbit_eV": 0.41, "magnetic_order": "none"}, "notes_on_the_results": {"notes": ["At their nearest, the two edges' k-points lie 0.11 Å⁻¹ apart.", "In so narrow a gap the coupling may have inverted the bands, which this calculation doesn't check."]}, "run_times": {"this_property": ["HSE06 single point with band energies, 3 runs (7 atoms): from 11 s (15 k-points, bands at 4 k-points) to 21 s (64 k-points, bands at 2 k-points) on 16 vCPUs (AMD EPYC), summing to 52 s.", "HSE06+SOC single point with band energies (7 atoms, 32 k-points, bands at 1 k-point): 70 s on 16 vCPUs (AMD EPYC).", "Together these used 33 vCPU-minutes."]}}